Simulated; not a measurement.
{"formula": "Pt6BBi2", "space_group": "C2/m", "property": "relaxed structure and formation energy", "method": {"name": "r²SCAN", "program": "dft", "known_error": "On compounds other than oxides and halides in our tests, it missed measured formation enthalpies by 0.06 eV per atom and volumes by 1.6% on average. Its competing phases and elements may have used any of our builds. Put on one zero, their energies agreed within 0.13 meV per atom in nine of ten, but about one magnetic run in fifty ended in another state."}, "notes": ["A learned potential took the relaxation's first steps, and DFT finished it. No distortion of lower symmetry was looked for, except any that an order of spins or orbitals brings, so the crystal may be unstable against one.", "The values with spin–orbit coupling rest on a further run, with no atom moved. All the others leave it out. In our tests on four compounds of Pb, formation energies lay 0.12 eV per atom below measured enthalpies on average without the coupling, and 0.03 below with it.", "The hull is built from a list of measured and predicted phases of these elements, in the same method. Most of those were relaxed by a learned potential and then loosely by DFT, which in a few left the potential's cell as it was.", "In our tests the cohesive energies of 22 transition metals missed by 0.4 eV per atom on average, and a compound carries its elements' errors in proportion.", "Without spin–orbit coupling, which lowers free atoms of Tl, Pb, Bi and Po, the cohesive energy is too high.", "The states at the Fermi level are averaged over about 0.1 eV.", "A label such as Pt1 counts that element's sites, in the structure's order.", "Our list of phases has no other structure of this formula, so none was compared."], "structure": {"cell": {"a": 9.786, "b": 5.646, "c": 5.817, "beta": 107.36}, "sites": [["Pt", "4i", 0.1146, 0, 0.7198], ["Pt", "8j", 0.1327, 0.2473, 0.2779], ["B", "2a", 0, 0, 0], ["Bi", "4i", 0.3646, 0, 0.169]], "relaxed_in": "r²SCAN", "before_relaxation": {"source": "a calculated one from the Alexandria database", "space_group": "C2/m", "cell": {"a": 9.968, "b": 5.76, "c": 5.726, "beta": 107.83}, "sites": [["Pt", "4i", 0.118, 0, 0.7231], ["Pt", "8j", 0.13, 0.2472, 0.2783], ["B", "2a", 0, 0, 0], ["Bi", "4i", 0.3643, 0, 0.1796]]}}, "values": {"formation_energy_eV_per_atom": -0.099, "energy_above_hull_meV_per_atom": 130, "cohesive_energy_eV_per_atom": 5.08, "band_gap_eV": 0.0, "states_at_fermi_level_per_eV_per_atom": 0.42, "unenhanced_sommerfeld_coefficient_mJ_per_K2_per_mol_of_atoms": 0.98, "density_g_per_cm3": 17.31, "volume_Å3_per_atom": 17.04, "magnetic_order": "none", "formation_energy_with_spin_orbit_eV_per_atom": 0.004, "band_gap_with_spin_orbit_eV": 0.0, "states_at_fermi_level_with_spin_orbit_per_eV_per_atom": 0.49, "dimensions_of_bonding": 3, "is_polar": false, "nearest_neighbours_Å": {"Pt–B": 2.24, "Pt–Bi": 2.89}, "neighbours": {"Pt1": "1 B at 2.24 Å, 7 Pt (2 at 2.80, 3 at 2.85 and 2 at 2.98 Å) and 3 Bi (2 at 2.89 and 1 at 3.00 Å)", "Pt2": "1 B at 2.24 Å, 6 Pt at 2.79 to 2.98 Å and 4 Bi (2 at 2.89, 1 at 2.97 and 1 at 3.51 Å) [2 more Pt at 3.49 Å]", "B": "6 Pt at 2.24 Å [BPt₆ octahedron, angles 77 to 103°]", "Bi": "11 Pt (9 at 2.89 to 3.00 and 2 at 3.51 Å) and 3 B (2 at 3.39 and 1 at 3.41 Å)"}, "shortest_distances_of_other_pairs_Å": {"Bi–Bi": 3.74}, "lowest_mixture_of_other_formulas": [{"formula": "Pt3B", "space_group": "P222_1", "share_of_atoms": 0.444, "formation_energy_eV_per_atom": -0.238, "structure_is_by_analogy": true}, {"formula": "PtBi", "space_group": "P6_3/mmc", "share_of_atoms": 0.444, "formation_energy_eV_per_atom": -0.277, "structure_is_from": "the Materials Project"}, {"formula": "Pt", "share_of_atoms": 0.111}], "energy_above_that_mixture_meV_per_atom": 130}, "notes_on_the_results": {"notes": ["The formation energy is relative to fcc Pt, α-rhombohedral B and rhombohedral Bi.", "No lower state came from starting with parallel spins."]}, "run_times": {"relaxation_and_ground_state": ["The learned potential PET-MAD, first guess at the structure, which DFT may not use (9 atoms): 17 s on 4 vCPUs (AMD EPYC).", "r²SCAN single point, 2 runs (9 atoms): 7 s (245 k-points, light settings) and 8 s (64 k-points, spin-polarised) on 4 vCPUs (AMD EPYC).", "r²SCAN single point, 3 runs (9 atoms): from 7 s (245 k-points, spin-polarised, light settings) to 18 s (576 k-points) on 16 vCPUs, summing to 33 s.", "r²SCAN relaxation, 3 runs (9 atoms): from 12 s (245 k-points, 6 steps) to 29 s (270 k-points, 7 steps) on 16 vCPUs, summing to 69 s.", "r²SCAN single point with band energies (9 atoms, 294 k-points, bands at 398 k-points): 23 s on 16 vCPUs (Intel Xeon).", "r²SCAN single point with density of states (9 atoms, 5×5×5 k-mesh, 10×10×10 k-mesh for the density of states): 15 s on 16 vCPUs (Intel Xeon).", "r²SCAN+SOC single point with density of states (9 atoms, 5×5×5 k-mesh, 10×10×10 k-mesh for the density of states): 84 s on 16 vCPUs (Intel Xeon).", "Together these used 62 vCPU-minutes."]}}